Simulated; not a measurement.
{"formula": "Ti3CrMn4", "space_group": "P4/mmm", "property": "orbital make-up of the electronic states", "method": {"name": "r²SCAN, with Löwdin's projections of the states", "program": "our DFT code", "known_error": "In our tests on 61 crystals, our DFT code and VASP agreed within 0.05 eV on a centre and 1 point on a share nine times in ten, but another choice of orbitals often changes a share by 10 to 60% of itself, and typically moves a centre by 0.1 eV, or by 0.3 for an early metal's d and 0.7 for a metal's p."}, "notes": ["Our DFT code projects the states on free atoms' orbitals, made orthogonal by Löwdin's method, and our own script averages over energy, so counts and shares are approximate.", "A shell's centre is the mean energy of the middle 80% of its filled states, over all its element's atoms, and its marks are the means around their 10% and 90% points. Its count includes its share of the bonds, so a formally empty shell has one too.", "Energies are from the Fermi level, and states are counted down to −12 eV, or −17 for Ti 3d and Cr 3d. A shell may have gaps between its marks, so its centre is a mean and needn't be a level. Weight in a distant band can pull a mark far out, and the centre too.", "Densities of states are of both spins, and are converged to about 5%, except beside narrow peaks and in dips. Those at the Fermi level are averaged over about 0.1 eV, so beside a steep edge they take in its tail.", "The rest of the states lies in shells that aren't named, such as most elements' outer s, or in no orbital, as between the atoms. Most metals' empty p shells aren't projected on, so their neighbours' counts and shares take in part of that weight.", "The remaining notes are on the crystal's structure and ground state.", "r²SCAN puts the magnetic metals Cr, Fe and Co too low in energy beside many of their compounds, so one that has been made can seem unstable, most of all where that element is among its competing phases.", "r²SCAN can give a metal moments that are too large, or that the real one lacks, and can choose the wrong order.", "r²SCAN's large moments on Mn made several metals' volumes over 5% too large in our tests."], "values": {"filled_shells": {"Ti 3d": {"electrons_per_atom": 3.0, "centre_eV": -1.73, "lower_mark_eV": -3.4, "upper_mark_eV": -0.4}, "Cr 3d": {"electrons_per_atom": 5.0, "centre_eV": -2.75, "lower_mark_eV": -4.1, "upper_mark_eV": -1.3}, "Mn 3d": {"electrons_per_atom": 5.8, "centre_eV": -2.21, "lower_mark_eV": -3.6, "upper_mark_eV": -0.6}}, "states_at_the_fermi_level_per_eV_per_atom": 0.76, "mean_states_per_eV_per_atom_in_ranges_from_the_fermi_level": {"−1.5 to 0 eV": 1.09, "−0.3 to 0 eV": 0.88, "0 to 0.3 eV": 0.73, "0 to 1.5 eV": 0.93}, "shares_at_the_fermi_level_percent": {"Mn 3d": 47, "Ti 3d": 29, "Cr 3d": 7, "the rest": 16}, "states_at_the_fermi_level_per_eV_per_atom_of_its_element": {"Ti 3d": 0.59, "Cr 3d": 0.45, "Mn 3d": 0.72}}, "structure": {"cell": {"a": 3.019, "c": 12.107}, "sites": [["Ti", "1a", 0, 0, 0], ["Ti", "2g", 0, 0, 0.2442], ["Cr", "1b", 0, 0, 0.5], ["Mn", "2h", 0.5, 0.5, 0.1249], ["Mn", "2h", 0.5, 0.5, 0.3776]], "relaxed_in": "r²SCAN", "starting_structure": "a calculated one from the Alexandria database"}, "ground_state": {"method": "r²SCAN", "program": "our DFT code", "energy_above_hull_meV_per_atom": 15, "magnetic_order": "ferrimagnetic"}, "notes_on_the_results": {"notes": ["Within 1.5 eV of the Fermi level the density of states, per eV and atom and averaged over about 0.1 eV, is highest (1.38) at +1.05 eV. Within 1.5 eV of the Fermi level it is lowest (0.66) at +0.40 eV."]}, "run_times": {"this_property": ["Our DFT code, r²SCAN single point with density of states (8 atoms, 432 k-points, 2,904-point k-mesh for the density of states, spin-polarised): 35 s on 16 vCPUs (AMD EPYC)."]}}